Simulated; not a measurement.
{"formula": "Sc4InAl3", "space_group": "Pmma", "property": "surface energy and work function", "of": {"face": "(0 1 0)", "terminations": ["InAl, with 2 Sc at 1.60 Å beneath it as cut", "2 Sc, with 2 Al at 1.54 Å beneath it as cut"]}, "method": {"name": "r²SCAN on a slab", "program": "dft", "known_error": "In our r²SCAN tests on four faces of Fe and Ni, work functions were 0.25 to 1.0 eV too low, and Fe's mean surface energy matched measurement; other magnets' are untested."}, "notes": ["The slab was started in the crystal's magnetic order, and no other was tried at the face.", "The surface stress is rough: in our test on one face of a metal, it went from 0.8 to 1.9 N/m with the mesh and the thickness.", "The cut breaks 15.6 Sc–Al (3.01 to 3.06 Å), 15.6 Sc–In (3.02 to 3.04 Å), 7.8 Sc–Sc (3.19 to 3.20 Å), 3.9 Al–Al (3.13 Å) and 3.9 In–Al (3.13 Å) bonds per nm², for the two new faces together.", "The slab's two sides differ, so its energy and stress are their means, and any pair of numbers is in the order of the terminations.", "The slab is bare and stoichiometric. A learned potential (PET-OMat) chose its cut and starting positions, from which r²SCAN relaxed it, with its middle held. A reconstruction may have been missed, and no other thickness was tried."], "caution": "The crystal's structure or ground state is in some doubt; see the notes after the results.", "structure": {"cell": {"a": 9.908, "b": 6.269, "c": 5.163}, "sites": [["Sc", "4g", 0, 0.2554, 0], ["Sc", "4k", 0.25, 0.2548, 0.3736], ["In", "2c", 0, 0, 0.5], ["Al", "2d", 0, 0.5, 0.5], ["Al", "2e", 0.25, 0, 0.8678], ["Al", "2f", 0.25, 0.5, 0.8593]], "relaxed_in": "r²SCAN", "starting_structure": "a calculated one from the Alexandria database", "slab": {"atoms": 32, "thickness_A": 12.5, "surface_cell": {"a": 5.16, "b": 9.91, "gamma": 90.0}}}, "values": {"mean_surface_energy_J_per_m2": 1.5, "work_function_eV": [4.16, 3.08], "mean_tensile_surface_stress_averaged_over_directions_N_per_m": 1.5, "outer_atoms_move_out_from_slab_middle_A": [{"In": -0.01, "Al": -0.17}, {"Sc": -0.01}]}, "ground_state": {"method": "r²SCAN", "program": "dft", "energy_above_hull_meV_per_atom": 28, "magnetic_order": "antiferromagnetic"}, "notes_on_the_results": {"notes": ["The remaining notes are on the crystal's structure and ground state.", "DFT often gives a metal weak moments that the real one lacks, so this one's may not be real."]}, "run_times": {"this_property": ["The learned potential PET-OMat, first guess at the structure, which DFT may not use (16 atoms): 8 s on 4 vCPUs (Intel Xeon).", "The learned potential PET-OMat, screening and relaxations of candidate slabs, 3 runs (at most 96 atoms): from 38 s (1 face) to 5.2 min (13 faces) on 16 vCPUs (AMD EPYC), summing to 6.7 min.", "r²SCAN relaxation in a fixed cell, 3 runs (32 atoms, spin-polarised, cell with vacuum, 5 steps): from 1.8 min to 7.3 min (both of those: 28 k-points) on 16 vCPUs (AMD EPYC), summing to 12 min.", "r²SCAN single point, 6 runs (spin-polarised): from 54 s (16 atoms, 693 k-points) to 16 min (32 atoms, 55 k-points, cell with vacuum) on 16 vCPUs, summing to 25 min.", "Together these used 12 vCPU-hours.", "These runs were for 3 cuts of its faces together."]}}